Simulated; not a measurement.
{"formula": "Mo3Al4Ge2", "space_group": "C2", "property": "plasma frequency and Fermi velocity", "method": {"name": "r²SCAN", "program": "The DFT code and BoltzTraP2 26.3.1", "known_error": "In our tests on 28 metals, its plasma frequencies missed the measured ones by 13% in the median and were mostly too high, most of all in the magnets Fe and FeSn, at 1.7 and 2.6 times the measured."}, "notes": ["BoltzTraP2 interpolated the bands from 438 irreducible k-points. The sums over the Fermi surface are at 300 K, without spin–orbit coupling. The plasma frequency is Drude's, unscreened. All electrons are taken to have one mean free path λ, which isn't calculated. Correlations that make electrons heavier are left out."], "values": {"plasma_frequency_eV": 2.5, "rms_fermi_velocity_1e5_m_per_s": 3.3, "resistivity_times_mean_free_path_1e-16_ohm_m2": 29.3, "lowest_plasma_frequency_eV": 1.97, "highest_plasma_frequency_eV": 3.14, "resistivity_times_mean_free_path_along_best_axis_1e-16_ohm_m2": 19.6, "resistivity_times_mean_free_path_along_worst_axis_1e-16_ohm_m2": 47.7}, "structure": {"cell": {"a": 4.83, "b": 8.362, "c": 6.693, "beta": 89.88}, "sites": [["Mo", "2a", 0, 0, 0], ["Mo", "4c", 0.2328, 0.2329, 0.3406], ["Al", "2a", 0, 0.3339, 0], ["Al", "2a", 0, 0.6689, 0], ["Al", "4c", 0.239, 0.9027, 0.3319], ["Ge", "4c", 0.2358, 0.5664, 0.3287]], "relaxed_in": "r²SCAN", "starting_structure": "a calculated one, made by putting other elements into a structure from the Materials Project or the Crystallography Open Database and relaxing it with the learned potential PET-OMat"}, "ground_state": {"method": "r²SCAN", "program": "dft", "energy_above_hull_meV_per_atom": 45, "magnetic_order": "none"}, "notes_on_the_results": {"notes": ["The plasma frequency is 3.14 eV at 3° from the normal to the ab plane, 2.24 at 3° from a and 1.97 along b, with a root mean square of 2.50. On their own k-mesh, these sums have 0.33 states per eV and atom at the Fermi level.", "The resistivity times λ is 19.6 × 10⁻¹⁶ Ω m² at 2° from the normal to the ab plane, 32.9 at 2° from a and 47.7 along b, with a harmonic mean of 29.3."]}, "run_times": {"this_property": ["r²SCAN single point with band energies, 3 runs (9 atoms, 320 k-points): from 10 s (bands at 171 k-points) to 18 s (bands at 438 k-points) on 16 vCPUs (AMD EPYC), summing to 43 s.", "BoltzTraP2, band interpolation and Boltzmann transport, 2 runs (9 atoms, 4 bands): 2 s (171 irreducible k-points) and 3 s (438 irreducible k-points) on 4 vCPUs (AMD EPYC).", "Together these used 12 vCPU-minutes."]}}